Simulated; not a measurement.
{"material": "amorphous Hf₀.₈Ga₀.₂O₁.₉ on InAlAs₂", "family": "amorphous insulators on silicon, germanium and other cubic channels", "design": {"channel": "InAlAs2", "host": "Hf", "guest": "Ga", "share": 0.2, "nitrogen": 0}, "what": "one periodic stack of amorphous Hf₀.₈Ga₀.₂O₁.₉ and InAlAs₂(001), with two interfaces", "formula": "Al24Ga10Hf40In24As40O107", "method": "A stack is periodic, with two abrupt interfaces on InAlAs₂(001), and has no native oxide, interlayer, hydrogen or fixed charge. Both of the channel's faces end in Al and In. The insulator has just enough extra anions to take the electrons of the faces' cut bonds. The channel is an unstrained, ordered cell of eight atoms, and not a random alloy. The insulator was melted and quenched between the faces by the learned potential PET-MAD, with every mass set to 25 u, under restraints that keep the channel whole, its back bonds free of anions, the anions apart and the film unpolarised. Then r²SCAN relaxed it for up to about eight steps at one k-point, with the channel's inner planes held, and lined up the two sides by the potentials at their atoms. The insulator's edges are medians over 6 cells of the glass alone, which PET-MAD quenched and r²SCAN relaxed. They are from PBE0 with 1/ε∞ of exact exchange, in one snapshot of PET-MAD's zero-point and 300 K vibrations. The channel's edges are HSE06's at r²SCAN's lattice, with the valence edge raised as spin–orbit coupling raises r²SCAN's. The code is our DFT code, but for the channel's lattice and spin–orbit shift and the glass's ε∞, which are VASP's.", "check_against_measurements": {"summary": "This method failed its check, against internal photoemission from one group on 12 channels and photoemission from seven groups on silicon. Between channels, a change in the insulator's conduction edge over the channel's valence edge was 0.68 eV off (root mean square), where 0.5 was allowed and predicting no change gives 0.70. A change of insulator was 0.69 eV off for electrons, against 0.64, and 0.87 for holes, against 0.92. Without silica, both were about twice as far off as predicting no change. Against internal photoemission, the conduction edges of insulators other than silica lay 0.5 eV too low on silicon, on average, and 0.5 eV too high on germanium. Barriers for holes were 0.7 eV too high on average, and Al₂O₃'s and HfO₂'s on silicon 0.9 to 2.3 eV too high. Nine of the alloy channels weren't compared, SiGe among them. The channel's gap, which the barrier for electrons subtracts, is unchecked, as are the density, the permittivity and the bonds.", "properties": {}}, "caveats": ["The potential feels no long-range field, and it sets where the ions near the interface end up, and so the interface's dipole. Melting eight pairs again in r²SCAN moved their mean barriers by up to 0.7 eV, and the standard errors leave that out.", "A stack has a gap if r²SCAN gives it over 0.3 eV at its one k-point. The others are averaged in, and the mean is unsound if they are the majority.", "By our own rule, a cell is partly crystallised if its cations' strongest Bragg peak is over half a perfect crystal's. Glassy ones have 0.15 to 0.4 of it, and some lie between.", "The hybrid's gaps of these glasses can miss those of real films by about 2 eV either way. Silica's is 9.9 eV against a measured 8.9 (Afanas'ev and Stesmans, 2000)."], "this_stack": {"electron_barrier_ev": 1.421, "hole_barrier_ev": 2.937, "r2scan_gap_at_one_k_point_ev": 1.695}, "mean_of_all_stacks": {"electron_barrier_ev": 1.447, "hole_barrier_ev": 2.91, "percent_with_a_gap": 100.0}, "partly_crystallised": false, "strongest_bragg_peak_of_the_cations": 0.235, "mean_atom_of_the_channel_faces": {"bonds_to_insulator_anions": 2.125, "bonds_to_insulator_cations": 0.25, "bonds_along_the_face": 0.0, "share_with_under_four_bonds": 0.062}, "largest_force_left_ev_angstrom": 0.131, "quench_ps": 14.1, "structure_from_learned_potential": {"lattice_angstrom": [[11.771, 0.0, 0.0], [0.0, 11.771, 0.0], [0.0, 0.0, 32.169]], "sites_fractional": [["Al", 0.0279, 0.0277, 0.4649], ["In", 0.2502, 0.2565, 0.4388], ["Al", 0.9505, 0.5233, 0.4734], ["In", 0.2005, 0.6901, 0.4639], ["Al", 0.4844, 0.9769, 0.4844], ["In", 0.7829, 0.2686, 0.4508], ["Al", 0.5251, 0.5121, 0.4521], ["In", 0.7217, 0.7412, 0.4446], ["As", 0.0996, 0.3939, 0.4126], ["As", 0.4031, 0.1152, 0.4143], ["As", 0.111, 0.8653, 0.4199], ["As", 0.3788, 0.6254, 0.4142], ["As", 0.6217, 0.3689, 0.4084], ["As", 0.8989, 0.1184, 0.4118], ["As", 0.5899, 0.8915, 0.4149], ["As", 0.8847, 0.6275, 0.411], ["Al", 0.0052, 0.2541, 0.3661], ["In", 0.2525, 0.9959, 0.3704], ["Al", 0.0027, 0.7528, 0.3672], ["In", 0.2486, 0.4985, 0.3658], ["Al", 0.5003, 0.2444, 0.366], ["In", 0.7464, 0.999, 0.3683], ["Al", 0.4926, 0.7539, 0.3676], ["In", 0.7519, 0.5001, 0.3645], ["As", 0.1142, 0.125, 0.3202], ["As", 0.3858, 0.375, 0.3202], ["As", 0.1142, 0.625, 0.3202], ["As", 0.3858, 0.875, 0.3202], ["As", 0.6142, 0.125, 0.3202], ["As", 0.8858, 0.375, 0.3202], ["As", 0.6142, 0.625, 0.3202], ["As", 0.8858, 0.875, 0.3202], ["Al", 0.0, 0.0, 0.2744], ["In", 0.25, 0.25, 0.2744], ["Al", 0.0, 0.5, 0.2744], ["In", 0.25, 0.75, 0.2744], ["Al", 0.5, 0.0, 0.2744], ["In", 0.75, 0.25, 0.2744], ["Al", 0.5, 0.5, 0.2744], ["In", 0.75, 0.75, 0.2744], ["As", 0.1142, 0.375, 0.2287], ["As", 0.3858, 0.125, 0.2287], ["As", 0.1142, 0.875, 0.2287], ["As", 0.3858, 0.625, 0.2287], ["As", 0.6142, 0.375, 0.2287], ["As", 0.8858, 0.125, 0.2287], ["As", 0.6142, 0.875, 0.2287], ["As", 0.8858, 0.625, 0.2287], ["Al", 0.0, 0.25, 0.183], ["In", 0.25, 0.0, 0.183], ["Al", 0.0, 0.75, 0.183], ["In", 0.25, 0.5, 0.183], ["Al", 0.5, 0.25, 0.183], ["In", 0.75, 0.0, 0.183], ["Al", 0.5, 0.75, 0.183], ["In", 0.75, 0.5, 0.183], ["As", 0.1142, 0.125, 0.1372], ["As", 0.3858, 0.375, 0.1372], ["As", 0.1142, 0.625, 0.1372], ["As", 0.3858, 0.875, 0.1372], ["As", 0.6142, 0.125, 0.1372], ["As", 0.8858, 0.375, 0.1372], ["As", 0.6142, 0.625, 0.1372], ["As", 0.8858, 0.875, 0.1372], ["Al", 0.0034, 0.9976, 0.0916], ["In", 0.2521, 0.2483, 0.0935], ["Al", 0.0062, 0.494, 0.0904], ["In", 0.2508, 0.7436, 0.0872], ["Al", 0.5023, 0.9975, 0.0955], ["In", 0.752, 0.2482, 0.0914], ["Al", 0.4969, 0.507, 0.0909], ["In", 0.7557, 0.7407, 0.0922], ["As", 0.1182, 0.3617, 0.0456], ["As", 0.3924, 0.1209, 0.0521], ["As", 0.1055, 0.8713, 0.0437], ["As", 0.3917, 0.6198, 0.0378], ["As", 0.6139, 0.3804, 0.0473], ["As", 0.8932, 0.1261, 0.0449], ["As", 0.6173, 0.8757, 0.053], ["As", 0.8889, 0.6187, 0.0439], ["Al", 0.0418, 0.2026, 0.9971], ["In", 0.2658, 0.9903, 0.0071], ["Al", 0.9589, 0.7741, 0.9954], ["In", 0.2677, 0.458, 0.997], ["Al", 0.4832, 0.2643, 0.0073], ["In", 0.7561, 0.9916, 0.0076], ["Al", 0.4997, 0.7823, 0.0009], ["In", 0.772, 0.4709, 0.0015], ["Hf", 0.074, 0.6103, 0.8106], ["O", 0.2442, 0.074, 0.8642], ["O", 0.6485, 0.6028, 0.6526], ["Hf", 0.9293, 0.964, 0.57], ["O", 0.3159, 0.2509, 0.5019], ["O", 0.3911, 0.094, 0.7481], ["O", 0.7499, 0.2414, 0.5139], ["Hf", 0.2809, 0.5764, 0.579], ["O", 0.177, 0.1534, 0.559], ["O", 0.8478, 0.1624, 0.7923], ["O", 0.5157, 0.2448, 0.5594], ["Hf", 0.5157, 0.6283, 0.6125], ["O", 0.4357, 0.7127, 0.822], ["O", 0.2397, 0.6415, 0.7962], ["O", 0.4822, 0.7451, 0.6621], ["Hf", 0.6462, 0.1626, 0.9127], ["O", 0.111, 0.087, 0.974], ["Hf", 0.9176, 0.343, 0.9142], ["Hf", 0.081, 0.9325, 0.7803], ["O", 0.9757, 1.0, 0.5138], ["Hf", 0.2732, 0.7731, 0.8389], ["Hf", 0.4017, 0.5641, 0.7879], ["O", 0.9698, 0.9803, 0.8262], ["Hf", 0.9481, 0.8382, 0.864], ["Hf", 0.657, 0.1579, 0.5572], ["O", 0.0473, 0.7028, 0.9635], ["O", 0.3283, 0.273, 0.8958], ["O", 0.6786, 0.0108, 0.9486], ["O", 0.4915, 0.0725, 0.9017], ["O", 0.1372, 0.4339, 0.6776], ["O", 0.7564, 0.9914, 0.5641], ["O", 0.2647, 0.2508, 0.8161], ["O", 0.0667, 0.4438, 0.8004], ["Hf", 0.8982, 0.344, 0.7918], ["O", 0.1456, 0.2457, 0.6278], ["O", 0.3535, 0.5411, 0.6379], ["O", 0.8999, 0.148, 0.6956], ["O", 0.3342, 0.8417, 0.8911], ["Hf", 0.5929, 0.6908, 0.7089], ["O", 0.0452, 0.138, 0.8876], ["O", 0.206, 0.5177, 0.9398], ["Hf", 0.0688, 0.2609, 0.6857], ["Hf", 0.5131, 0.974, 0.7336], ["O", 0.7852, 0.4038, 0.9457], ["O", 0.3742, 0.731, 0.5952], ["O", 0.5916, 0.8586, 0.8795], ["O", 0.8955, 0.3851, 0.4812], ["Hf", 0.58, 0.8167, 0.8163], ["Hf", 0.286, 0.526, 0.6933], ["O", 0.6306, 0.6004, 0.4718], ["O", 0.311, 0.0453, 0.9443], ["O", 0.1485, 0.6207, 0.8713], ["Hf", 0.882, 0.1124, 0.8577], ["O", 0.9327, 0.3344, 0.6544], ["Hf", 0.8072, 0.6712, 0.7771], ["O", 0.9402, 0.8044, 0.67], ["O", 0.7012, 0.1085, 0.8523], ["O", 0.7706, 0.2867, 0.5894], ["Hf", 0.6813, 0.9447, 0.6344], ["O", 0.3637, 0.9085, 0.7076], ["O", 0.5909, 0.0322, 0.5168], ["Hf", 0.9788, 0.971, 0.6787], ["Hf", 0.4567, 0.913, 0.9221], ["O", 0.91, 0.2955, 0.8498], ["O", 0.2925, 0.94, 0.5915], ["O", 0.6716, 0.0746, 0.7483], ["Hf", 0.9924, 0.6426, 0.5549], ["O", 0.1078, 0.0877, 0.6792], ["Hf", 0.0498, 0.7146, 0.7041], ["Ga", 0.1843, 0.2275, 0.8681], ["Ga", 0.2497, 0.1126, 0.5109], ["O", 0.8356, 0.5027, 0.7878], ["O", 0.4499, 0.4335, 0.4865], ["O", 0.0706, 0.5952, 0.4962], ["O", 0.0169, 0.2943, 0.7482], ["O", 0.6874, 0.4693, 0.5472], ["O", 0.4937, 0.8385, 0.5119], ["O", 0.1757, 0.07, 0.7736], ["O", 0.9909, 0.6884, 0.7607], ["O", 0.0692, 0.8817, 0.9036], ["O", 0.571, 0.2981, 0.8847], ["Hf", 0.1827, 0.3291, 0.7695], ["O", 0.8395, 0.9557, 0.8885], ["Hf", 0.4118, 0.3598, 0.5371], ["O", 0.7573, 0.8068, 0.6033], ["O", 0.2053, 0.665, 0.6957], ["O", 0.1158, 0.5868, 0.5985], ["O", 0.3385, 0.4752, 0.8488], ["O", 0.4805, 0.1922, 0.8145], ["O", 0.2563, 0.703, 0.5289], ["Hf", 0.6462, 0.1728, 0.8003], ["O", 0.543, 0.1997, 0.964], ["O", 0.1464, 0.116, 0.4684], ["O", 0.6337, 0.6236, 0.7809], ["Ga", 0.221, 0.471, 0.8846], ["O", 0.8423, 0.9994, 0.6443], ["O", 0.5807, 0.7917, 0.9548], ["O", 0.8183, 0.1914, 0.9124], ["O", 0.8348, 0.7377, 0.9029], ["O", 0.3618, 0.3107, 0.9811], ["O", 0.7503, 0.8059, 0.8106], ["O", 0.2777, 0.9055, 0.803], ["O", 0.5123, 0.4422, 0.8075], ["O", 0.0593, 0.9514, 0.6194], ["O", 0.5608, 0.8182, 0.7504], ["Hf", 0.3505, 0.8378, 0.5461], ["O", 0.6018, 0.6899, 0.565], ["O", 0.9974, 0.3945, 0.5724], ["Hf", 0.002, 0.4823, 0.6343], ["Hf", 0.1789, 0.07, 0.6151], ["Hf", 0.7247, 0.8568, 0.9232], ["Ga", 0.8342, 0.5948, 0.8787], ["Hf", 0.8264, 0.3837, 0.5423], ["O", 0.5415, 0.9866, 0.6723], ["O", 0.8385, 0.85, 0.9785], ["Hf", 0.1478, 0.0238, 0.915], ["O", 0.9511, 0.1304, 0.593], ["O", 0.2892, 0.4521, 0.7541], ["O", 0.4413, 0.5165, 0.5683], ["O", 0.6928, 0.8217, 0.6785], ["O", 0.2491, 0.4069, 0.5631], ["Hf", 0.2544, 0.0448, 0.7133], ["O", 0.8875, 0.5914, 0.6041], ["Hf", 0.4104, 0.8995, 0.643], ["O", 0.7074, 0.5297, 0.8617], ["O", 0.3137, 0.0574, 0.6542], ["O", 0.9311, 0.9615, 0.7428], ["O", 0.1138, 0.3594, 0.8821], ["Ga", 0.8336, 0.0833, 0.743], ["O", 0.9811, 0.8007, 0.5605], ["O", 0.5367, 0.9079, 0.5968], ["O", 0.5031, 0.9705, 0.8036], ["O", 0.0956, 0.7999, 0.8235], ["O", 0.9229, 0.6686, 0.8364], ["Ga", 0.6954, 0.6107, 0.525], ["O", 0.0039, 0.3029, 0.9621], ["O", 0.9511, 0.5189, 0.9059], ["Ga", 0.6686, 0.4815, 0.8095], ["O", 0.396, 0.8752, 0.9822], ["Ga", 0.3965, 0.1812, 0.935], ["O", 0.7698, 0.6659, 0.7177], ["Hf", 0.4404, 0.3293, 0.8496], ["Hf", 0.3415, 0.068, 0.8093], ["Hf", 0.8041, 0.6979, 0.6506], ["O", 0.8665, 0.5702, 0.5194], ["Ga", 0.076, 0.603, 0.9251], ["O", 0.1203, 0.8867, 0.719], ["Ga", 0.1297, 0.3048, 0.5742], ["O", 0.6758, 0.1215, 0.6215], ["Hf", 0.838, 0.1845, 0.6321], ["O", 0.2202, 0.2386, 0.719], ["O", 0.3408, 0.9861, 0.5069], ["Hf", 0.647, 0.8596, 0.5464], ["O", 0.9557, 0.5906, 0.6788], ["O", 0.7106, 0.3291, 0.7932], ["O", 0.7441, 0.7672, 0.5093], ["O", 0.4413, 0.5913, 0.7272]]}, "structure_after_r2scan": {"lattice_angstrom": [[11.771, 0.0, 0.0], [0.0, 11.771, 0.0], [0.0, 0.0, 32.169]], "sites_fractional": [["Al", 0.0261, 0.0311, 0.4609], ["In", 0.2491, 0.2594, 0.4384], ["Al", 0.9452, 0.5282, 0.4737], ["In", 0.198, 0.6931, 0.464], ["Al", 0.4761, 0.9854, 0.4814], ["In", 0.7818, 0.2711, 0.4498], ["Al", 0.5179, 0.5143, 0.4502], ["In", 0.7183, 0.742, 0.4429], ["As", 0.0993, 0.3948, 0.4124], ["As", 0.4019, 0.118, 0.4143], ["As", 0.1102, 0.8657, 0.4189], ["As", 0.3745, 0.6318, 0.4134], ["As", 0.6186, 0.3695, 0.4087], ["As", 0.8961, 0.1223, 0.4098], ["As", 0.5893, 0.8926, 0.413], ["As", 0.8827, 0.6304, 0.4105], ["Al", 0.0061, 0.2559, 0.3656], ["In", 0.2522, 0.9952, 0.3707], ["Al", 0.0023, 0.7528, 0.3667], ["In", 0.2489, 0.4992, 0.366], ["Al", 0.501, 0.2454, 0.3655], ["In", 0.7458, 0.9982, 0.3677], ["Al", 0.4935, 0.754, 0.3669], ["In", 0.751, 0.4993, 0.3649], ["As", 0.1142, 0.125, 0.3202], ["As", 0.3858, 0.375, 0.3202], ["As", 0.1142, 0.625, 0.3202], ["As", 0.3858, 0.875, 0.3202], ["As", 0.6142, 0.125, 0.3202], ["As", 0.8858, 0.375, 0.3202], ["As", 0.6142, 0.625, 0.3202], ["As", 0.8858, 0.875, 0.3202], ["Al", 0.0, 0.0, 0.2744], ["In", 0.25, 0.25, 0.2744], ["Al", 0.0, 0.5, 0.2744], ["In", 0.25, 0.75, 0.2744], ["Al", 0.5, 0.0, 0.2744], ["In", 0.75, 0.25, 0.2744], ["Al", 0.5, 0.5, 0.2744], ["In", 0.75, 0.75, 0.2744], ["As", 0.1142, 0.375, 0.2287], ["As", 0.3858, 0.125, 0.2287], ["As", 0.1142, 0.875, 0.2287], ["As", 0.3858, 0.625, 0.2287], ["As", 0.6142, 0.375, 0.2287], ["As", 0.8858, 0.125, 0.2287], ["As", 0.6142, 0.875, 0.2287], ["As", 0.8858, 0.625, 0.2287], ["Al", 0.0, 0.25, 0.183], ["In", 0.25, 0.0, 0.183], ["Al", 0.0, 0.75, 0.183], ["In", 0.25, 0.5, 0.183], ["Al", 0.5, 0.25, 0.183], ["In", 0.75, 0.0, 0.183], ["Al", 0.5, 0.75, 0.183], ["In", 0.75, 0.5, 0.183], ["As", 0.1142, 0.125, 0.1372], ["As", 0.3858, 0.375, 0.1372], ["As", 0.1142, 0.625, 0.1372], ["As", 0.3858, 0.875, 0.1372], ["As", 0.6142, 0.125, 0.1372], ["As", 0.8858, 0.375, 0.1372], ["As", 0.6142, 0.625, 0.1372], ["As", 0.8858, 0.875, 0.1372], ["Al", 0.0014, 0.9989, 0.091], ["In", 0.249, 0.2519, 0.0937], ["Al", 0.0026, 0.497, 0.0899], ["In", 0.2483, 0.7461, 0.087], ["Al", 0.5003, 0.9999, 0.0948], ["In", 0.7495, 0.2508, 0.0914], ["Al", 0.4972, 0.5071, 0.0903], ["In", 0.7542, 0.7422, 0.0921], ["As", 0.1161, 0.3662, 0.0446], ["As", 0.3888, 0.1253, 0.0514], ["As", 0.1008, 0.8715, 0.0417], ["As", 0.3903, 0.6225, 0.0368], ["As", 0.6132, 0.3813, 0.0451], ["As", 0.8916, 0.1301, 0.0447], ["As", 0.6159, 0.8774, 0.052], ["As", 0.8845, 0.6198, 0.0418], ["Al", 0.0349, 0.2148, 0.9966], ["In", 0.2588, 0.9973, 0.007], ["Al", 0.951, 0.7752, 0.9933], ["In", 0.2648, 0.4625, 0.9956], ["Al", 0.4778, 0.267, 0.0059], ["In", 0.7538, 0.9958, 0.0071], ["Al", 0.4948, 0.7882, 0.0004], ["In", 0.7672, 0.4737, 0.9967], ["Hf", 0.0771, 0.6257, 0.8091], ["O", 0.2382, 0.0781, 0.8639], ["O", 0.6404, 0.6081, 0.653], ["Hf", 0.9209, 0.9728, 0.5652], ["O", 0.3095, 0.2536, 0.5011], ["O", 0.3812, 0.0946, 0.7468], ["O", 0.7463, 0.2449, 0.5126], ["Hf", 0.2727, 0.5836, 0.5776], ["O", 0.1655, 0.1584, 0.5572], ["O", 0.8352, 0.1607, 0.789], ["O", 0.5079, 0.2518, 0.5559], ["Hf", 0.5064, 0.6329, 0.6125], ["O", 0.4415, 0.7077, 0.8229], ["O", 0.242, 0.6539, 0.7938], ["O", 0.4757, 0.7512, 0.6603], ["Hf", 0.6415, 0.1695, 0.9117], ["O", 0.1068, 0.1018, 0.9728], ["Hf", 0.9156, 0.3478, 0.9102], ["Hf", 0.0519, 0.9151, 0.775], ["O", 0.9705, 0.0056, 0.5094], ["Hf", 0.2836, 0.7777, 0.8404], ["Hf", 0.3995, 0.5708, 0.7849], ["O", 0.9531, 0.9756, 0.8224], ["Hf", 0.9479, 0.847, 0.866], ["Hf", 0.6471, 0.1632, 0.5545], ["O", 0.034, 0.7081, 0.9585], ["O", 0.3209, 0.278, 0.8922], ["O", 0.6777, 0.02, 0.9473], ["O", 0.4844, 0.0821, 0.8998], ["O", 0.1298, 0.4359, 0.6774], ["O", 0.748, 0.9903, 0.5613], ["O", 0.2331, 0.2451, 0.8112], ["O", 0.0654, 0.4627, 0.7967], ["Hf", 0.8825, 0.3437, 0.7876], ["O", 0.1367, 0.2505, 0.626], ["O", 0.3487, 0.545, 0.6365], ["O", 0.8961, 0.1562, 0.6923], ["O", 0.3294, 0.8325, 0.8961], ["Hf", 0.5863, 0.6982, 0.7088], ["O", 0.0365, 0.1424, 0.8842], ["O", 0.1993, 0.5188, 0.9381], ["Hf", 0.0575, 0.2622, 0.6842], ["Hf", 0.5052, 0.9809, 0.7296], ["O", 0.7803, 0.4207, 0.938], ["O", 0.3627, 0.7356, 0.5957], ["O", 0.5804, 0.8765, 0.879], ["O", 0.8912, 0.3895, 0.48], ["Hf", 0.5589, 0.842, 0.8165], ["Hf", 0.2801, 0.5338, 0.6918], ["O", 0.6249, 0.6021, 0.4689], ["O", 0.3068, 0.0507, 0.9433], ["O", 0.1448, 0.6247, 0.8696], ["Hf", 0.8722, 0.1161, 0.8545], ["O", 0.9245, 0.3402, 0.6516], ["Hf", 0.7882, 0.6709, 0.7791], ["O", 0.9347, 0.8083, 0.6636], ["O", 0.6938, 0.1172, 0.8508], ["O", 0.7553, 0.2966, 0.5883], ["Hf", 0.669, 0.9478, 0.6316], ["O", 0.3533, 0.9108, 0.7057], ["O", 0.5835, 0.0384, 0.5139], ["Hf", 0.9691, 0.9747, 0.6739], ["Hf", 0.447, 0.9213, 0.9232], ["O", 0.9035, 0.2992, 0.8456], ["O", 0.2821, 0.9452, 0.5894], ["O", 0.6627, 0.09, 0.7387], ["Hf", 0.9816, 0.6483, 0.5547], ["O", 0.0991, 0.0906, 0.676], ["Hf", 0.0396, 0.7211, 0.7007], ["Ga", 0.1734, 0.2315, 0.8653], ["Ga", 0.2427, 0.1156, 0.5103], ["O", 0.8318, 0.5016, 0.7785], ["O", 0.4368, 0.4371, 0.4833], ["O", 0.0647, 0.6016, 0.4959], ["O", 0.0049, 0.3036, 0.746], ["O", 0.6768, 0.4728, 0.5441], ["O", 0.4888, 0.8451, 0.5065], ["O", 0.1788, 0.0274, 0.7751], ["O", 0.9983, 0.7259, 0.7609], ["O", 0.0653, 0.8927, 0.9055], ["O", 0.5719, 0.3122, 0.8857], ["Hf", 0.1702, 0.3426, 0.767], ["O", 0.8342, 0.962, 0.8871], ["Hf", 0.4033, 0.3677, 0.5353], ["O", 0.7393, 0.8063, 0.6023], ["O", 0.1933, 0.6696, 0.6915], ["O", 0.1074, 0.592, 0.597], ["O", 0.3298, 0.4776, 0.8463], ["O", 0.4664, 0.2062, 0.8142], ["O", 0.2586, 0.7097, 0.5273], ["Hf", 0.6307, 0.1616, 0.7969], ["O", 0.5388, 0.2051, 0.9625], ["O", 0.1454, 0.1175, 0.4656], ["O", 0.6205, 0.608, 0.7673], ["Ga", 0.2142, 0.4728, 0.8827], ["O", 0.8267, 0.0064, 0.6435], ["O", 0.5717, 0.8012, 0.9533], ["O", 0.8137, 0.1993, 0.9093], ["O", 0.8242, 0.745, 0.9], ["O", 0.3579, 0.3145, 0.9781], ["O", 0.7191, 0.8072, 0.8074], ["O", 0.3497, 0.911, 0.8145], ["O", 0.5055, 0.4467, 0.8061], ["O", 0.0469, 0.9642, 0.6142], ["O", 0.5391, 0.8247, 0.7498], ["Hf", 0.3548, 0.8441, 0.546], ["O", 0.5855, 0.6937, 0.5622], ["O", 0.989, 0.4008, 0.5709], ["Hf", 0.9954, 0.488, 0.6343], ["Hf", 0.174, 0.0758, 0.6135], ["Hf", 0.7164, 0.8651, 0.9221], ["Ga", 0.8316, 0.6048, 0.8746], ["Hf", 0.818, 0.3885, 0.5413], ["O", 0.5287, 0.9911, 0.6679], ["O", 0.8318, 0.8538, 0.9762], ["Hf", 0.1417, 0.035, 0.9153], ["O", 0.9292, 0.1391, 0.5886], ["O", 0.2867, 0.4557, 0.7513], ["O", 0.4313, 0.5228, 0.5663], ["O", 0.6823, 0.8303, 0.6776], ["O", 0.2397, 0.4131, 0.5608], ["Hf", 0.2408, 0.0436, 0.7128], ["O", 0.8795, 0.5966, 0.604], ["Hf", 0.3968, 0.9017, 0.6417], ["O", 0.7144, 0.5722, 0.8414], ["O", 0.3046, 0.0598, 0.6536], ["O", 0.9137, 0.9649, 0.7374], ["O", 0.1039, 0.3631, 0.881], ["Ga", 0.8213, 0.0899, 0.7377], ["O", 0.9669, 0.8066, 0.5579], ["O", 0.5195, 0.9081, 0.5918], ["O", 0.5377, 0.0068, 0.7968], ["O", 0.1112, 0.8172, 0.8243], ["O", 0.9224, 0.6855, 0.833], ["Ga", 0.6829, 0.6149, 0.5234], ["O", 0.9908, 0.3122, 0.9613], ["O", 0.9471, 0.5248, 0.8995], ["Ga", 0.6591, 0.4766, 0.7994], ["O", 0.3911, 0.8836, 0.9837], ["Ga", 0.3902, 0.1888, 0.9332], ["O", 0.7696, 0.6865, 0.7184], ["Hf", 0.4425, 0.3408, 0.851], ["Hf", 0.3342, 0.0789, 0.8088], ["Hf", 0.7938, 0.7036, 0.6503], ["O", 0.8594, 0.573, 0.5187], ["Ga", 0.0712, 0.6045, 0.9228], ["O", 0.1067, 0.8924, 0.7124], ["Ga", 0.1211, 0.3114, 0.5727], ["O", 0.6631, 0.1241, 0.6172], ["Hf", 0.8239, 0.1923, 0.6297], ["O", 0.2024, 0.2315, 0.7209], ["O", 0.335, 0.9905, 0.5063], ["Hf", 0.6372, 0.8626, 0.5434], ["O", 0.9456, 0.5935, 0.6793], ["O", 0.6982, 0.3263, 0.7883], ["O", 0.7359, 0.768, 0.5075], ["O", 0.4271, 0.6015, 0.7238]]}, "definitions": "The barrier for holes is the channel's valence edge less the insulator's, and that for electrons is the insulator's conduction edge less the channel's. By our own rule, the glass's valence edge passes over one filled level for every 20 anions, which in oxides usually puts it 0.2 to 0.7 eV under the highest, and with nitrogen can put it further. Its conduction edge passes over up to as many empty levels that are spread over fewer than ten atoms.", "run_times": ["r²SCAN and HSE06 on the channel's crystal in our DFT code (8 atoms): 322 s on 16 vCPUs (Intel Xeon).", "melt, quench and vibrations of the glass with PET-MAD, 6 runs (116 atoms): 2,748 to 3,529 s each on 4 vCPUs (AMD EPYC).", "r²SCAN relaxation of the glass in our DFT code, 6 runs (116 atoms): 183 to 1,103 s each on 16 vCPUs (AMD EPYC).", "levels of the glass in our DFT code, once with HSE06 and twice with dielectric-dependent PBE0, 6 runs (116 atoms): 951 to 1,694 s each on 16 vCPUs (AMD EPYC).", "melt and quench of the insulator on the channel with PET-MAD, 10 runs (245 atoms): 1,240 to 1,692 s each on 16 vCPUs (AMD EPYC).", "r²SCAN relaxation of the stack in our DFT code, 10 runs (245 atoms): 242 to 1,433 s each on 16 vCPUs (AMD EPYC, Intel Xeon)."]}